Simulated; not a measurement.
{"formula": "LaAu(CO3)2", "space_group": "C2/c", "property": "effective masses", "method": {"name": "r²SCAN without spin–orbit coupling or phonons, as the bare bands' conductivity masses, averaged over each edge's carriers at 300 K", "program": "The DFT code and BoltzTraP2 26.3.1", "known_error": "We have no test on bands as narrow as its holes', whose masses depend strongly on the functional, and whose real carriers often hop as small polarons, while in our tests the electrons' masses of 12 semiconductors were 8% off HSE06's."}, "notes": ["A carrier's mass is the harmonic mean over directions.", "The distance to the next band is the least at one k-point, among the states within 0.1 eV of the edge.", "Spin–orbit coupling on its heavy atoms can change the masses markedly.", "Coordinates of k are in the reciprocal axes of the conventional cell.", "The remaining notes are on the crystal's structure and ground state.", "In our tests on compounds of Rh, Ir, Pd, Pt or Au with oxygen or a halogen, the gap in r²SCAN was typically 30 to 50% narrower than HSE06's, which may itself be too wide.", "With spin–orbit coupling a gap in r²SCAN is usually too narrow, so it needn't be nearer the real one than the gap without."], "caution": "Some of these results are doubtful; see the notes after them.", "values": {"electron_mass_mₑ": 1.3, "electron_masses_by_direction_mₑ": {"at 18° from [101]": 0.74, "along b": 2.0, "at 3° from [10−1]": 2.4}, "electron_density_of_states_mass_mₑ": 1.6, "effective_density_of_conduction_states_at_300_K_per_cm3": 5.1e+19, "conduction_bottom_at": "Γ", "distance_to_the_next_conduction_band_eV": 0.24, "hole_mass_mₑ": 10, "hole_masses_by_direction_mₑ": {"at 13° from c": 4.8, "along b": 20, "at 13° from the normal to the bc plane": 23}, "hole_density_of_states_mass_mₑ": 12, "effective_density_of_valence_states_at_300_K_per_cm3": 1e+21, "valence_top_at": "zone-boundary point k = (0, 1, 0)", "distance_to_the_next_valence_band_eV": 0.0}, "structure": {"cell": {"a": 9.75, "b": 9.218, "c": 7.805, "beta": 124.48}, "sites": [["La", "4e", 0, 0.0831, 0.25], ["Au", "4e", 0, 0.5907, 0.25], ["C", "8f", 0.24, 0.3646, 0.205], ["O", "8f", 0.1239, 0.0923, 0.6278], ["O", "8f", 0.1446, 0.2748, 0.2062], ["O", "8f", 0.2141, 0.4241, 0.0366]], "relaxed_in": "r²SCAN", "starting_structure": "a calculated one from the Alexandria database"}, "ground_state": {"method": "r²SCAN", "program": "dft", "energy_above_hull_meV_per_atom": 64, "magnetic_order": "none"}, "notes_on_the_results": {"notes": ["HSE06 puts the conduction bottom at zone-boundary point k = (0, 1, 0), so the electrons' masses may differ from these."]}, "run_times": {"this_property": ["r²SCAN single point with band energies, 5 runs (20 atoms, 32 k-points): from 10 s (bands at 55 k-points) to 26 s (bands at 320 k-points) on 16 vCPUs (AMD EPYC), summing to 98 s.", "r²SCAN single point with band energies (20 atoms, 32 k-points, bands at 1 k-point): 15 s on 4 vCPUs (AMD EPYC).", "BoltzTraP2, band interpolation and Boltzmann transport (20 atoms, 12 bands, 579 irreducible k-points): 7 s on 4 vCPUs (Intel Xeon).", "Together these used 28 vCPU-minutes."]}}